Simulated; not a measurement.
{"formula": "Sc6SbTe2", "space_group": "Pnma", "property": "relaxed structure and formation energy", "method": {"name": "r²SCAN", "program": "dft", "known_error": "On compounds other than oxides and halides in our tests, it missed measured formation enthalpies by 0.06 eV per atom and volumes by 1.6% on average. Its competing phases and elements may have used any of our builds. Put on one zero, their energies agreed within 0.13 meV per atom in nine of ten, but about one magnetic run in fifty ended in another state."}, "notes": ["A learned potential took the relaxation's first steps, and DFT finished it. No distortion of lower symmetry was looked for, except any that an order of spins or orbitals brings, so the crystal may be unstable against one.", "The values with spin–orbit coupling rest on a further run, with no atom moved and the spins started along c. All the others leave it out.", "The hull is built from a list of measured and predicted phases of these elements, in the same method. Most of those were relaxed by a learned potential and then loosely by DFT, which in a few left the potential's cell as it was.", "In our tests the cohesive energies of 22 transition metals missed by 0.4 eV per atom on average, and a compound carries its elements' errors in proportion.", "The states at the Fermi level are averaged over about 0.1 eV.", "A label such as Sc1 counts that element's sites, in the structure's order.", "The formation energy is relative to hcp Sc (ferromagnetic in r²SCAN, unlike the real metal; the moments lower that metal by about 40 meV per Sc atom), rhombohedral Sb and trigonal Te.", "Our list of phases has no other structure of this formula, so none was compared."], "caution": "Some of these results are doubtful; see the notes after them.", "values": {"formation_energy_eV_per_atom": -0.921, "energy_above_hull_meV_per_atom": 0, "cohesive_energy_eV_per_atom": 4.39, "band_gap_eV": 0.0, "states_at_fermi_level_per_eV_per_atom": 0.7, "unenhanced_sommerfeld_coefficient_mJ_per_K2_per_mol_of_atoms": 1.64, "density_g_per_cm3": 5.0, "volume_Å3_per_atom": 23.86, "magnetic_order": "ferromagnetic", "kind_of_order_is_decided_in_this_method": false, "net_moment_μB_per_formula_unit": 0.58, "formation_energy_with_spin_orbit_eV_per_atom": -0.916, "band_gap_with_spin_orbit_eV": 0.0, "states_at_fermi_level_with_spin_orbit_per_eV_per_atom": 0.7, "dimensions_of_bonding": 3, "is_polar": false, "nearest_neighbours_Å": {"Sc–Te": 2.87, "Sc–Sb": 2.9}, "neighbours": {"Sc1": "1 Te at 2.96 Å, 10 Sc at 3.04 to 3.56 Å and 1 Sb at 3.16 Å", "Sc2": "1 Te at 2.91 Å, 2 Sb at 2.97 Å and 9 Sc at 3.10 to 3.59 Å", "Sc3": "3 Te (1 at 2.87 and 2 at 2.95 Å), 2 Sb at 2.90 Å and 3 Sc (2 at 3.35 and 1 at 3.47 Å)", "Sc4": "4 Te (1 at 2.97, 2 at 3.06 and 1 at 3.15 Å), 1 Sb at 3.21 Å and 4 Sc (2 at 3.26 and 2 at 3.35 Å)", "Sc5": "4 Te (2 at 2.99 and 2 at 3.02 Å) and 5 Sc (2 at 3.23, 2 at 3.29 and 1 at 3.44 Å)", "Sc6": "3 Sb (2 at 2.93 and 1 at 3.01 Å), 2 Te at 2.97 Å and 5 Sc (2 at 3.54, 2 at 3.56 and 1 at 3.59 Å)", "Sb": "9 Sc at 2.90 to 3.21 Å", "Te1": "7 Sc at 2.87 to 2.99 Å", "Te2": "8 Sc at 2.91 to 3.15 Å"}, "lowest_mixture_of_other_formulas": [{"formula": "Sc8SbTe3", "space_group": "Pm", "share_of_atoms": 0.889, "formation_energy_eV_per_atom": -0.922, "structure_is_by_analogy": true}, {"formula": "Sc2Sb", "space_group": "P4/nmm", "share_of_atoms": 0.111, "formation_energy_eV_per_atom": -0.899, "structure_is_from": "the Materials Project"}], "energy_above_that_mixture_meV_per_atom": -2}, "structure": {"cell": {"a": 19.947, "b": 4.02, "c": 10.713}, "sites": [["Sc", "4c", 0.0078, 0.25, 0.1052], ["Sc", "4c", 0.1066, 0.25, 0.8399], ["Sc", "4c", 0.162, 0.25, 0.5332], ["Sc", "4c", 0.2736, 0.25, 0.2522], ["Sc", "4c", 0.3629, 0.25, 0.569], ["Sc", "4c", 0.4695, 0.25, 0.8767], ["Sb", "4c", 0.424, 0.25, 0.1442], ["Te", "4c", 0.1254, 0.25, 0.2742], ["Te", "4c", 0.2357, 0.25, 0.9667]], "relaxed_in": "r²SCAN", "before_relaxation": {"source": "a guess, made by putting other elements into another crystal's structure, and relaxing or resizing it with learned potentials", "space_group": "Pnma", "cell": {"a": 19.942, "b": 4.018, "c": 10.729}, "sites": [["Sc", "4c", 0.0081, 0.25, 0.1065], ["Sc", "4c", 0.107, 0.25, 0.8405], ["Sc", "4c", 0.1622, 0.25, 0.5365], ["Sc", "4c", 0.2749, 0.25, 0.254], ["Sc", "4c", 0.3623, 0.25, 0.571], ["Sc", "4c", 0.4691, 0.25, 0.8777], ["Sb", "4c", 0.4244, 0.25, 0.1456], ["Te", "4c", 0.1264, 0.25, 0.2763], ["Te", "4c", 0.2358, 0.25, 0.9708]]}}, "notes_on_the_results": {"notes": ["Through its 1 to 4 Te, each Sc shares a face with 0 to 1 Sc, edges with 0 to 7 Sc, and corners with 6 to 18 Sc (Sc–Te–Sc 66 to 145°). That count leaves out Sb.", "The relaxed crystal is itself among the listed phases, one built by analogy with a form of Sc₆PdTe₂.", "The magnetic order is undecided, since the lowest states are too close to rank with confidence. DFT often gives a metal weak moments that the real one lacks, so this one's may not be real."]}, "run_times": {"relaxation_and_ground_state": ["The learned potential PET-MAD, first guess at the structure, which DFT may not use (36 atoms): 12 s on 4 vCPUs (AMD EPYC).", "r²SCAN single point, 17 runs: from 16 s (36 atoms, 72 k-points, light settings) to 3.8 min (72 atoms, 36 k-points, spin-polarised, light settings) on 16 vCPUs (AMD EPYC), summing to 24 min.", "r²SCAN relaxation, 2 runs (36 atoms, 48 k-points): 32 s (4 steps) and 1.9 min (spin-polarised, 5 steps) on 16 vCPUs (AMD EPYC).", "r²SCAN single point with band energies (36 atoms, 108 k-points, bands at 90 k-points, spin-polarised): 3.7 min on 16 vCPUs (AMD EPYC).", "r²SCAN single point with density of states (36 atoms, 24 k-points, 192-point k-mesh for the density of states, spin-polarised): 84 s on 16 vCPUs (AMD EPYC).", "r²SCAN+SOC single point with density of states (36 atoms, 24 k-points, 192-point k-mesh for the density of states): 5.3 min on 16 vCPUs (AMD EPYC).", "Together these used 9.9 vCPU-hours."]}}